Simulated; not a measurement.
{"formula": "Ti4FeRh3", "space_group": "P4/mmm", "property": "plasma frequency and Fermi velocity", "method": {"name": "r²SCAN", "program": "The DFT code and BoltzTraP2 26.3.1", "known_error": "In our tests on 28 metals, its plasma frequencies missed the measured ones by 13% in the median and were mostly too high, most of all in the magnets Fe and FeSn, at 1.7 and 2.6 times the measured."}, "notes": ["BoltzTraP2 interpolated the bands from 2783 irreducible k-points. The sums over the Fermi surface are at 300 K, without spin–orbit coupling. The plasma frequency is Drude's, unscreened. All electrons are taken to have one mean free path λ, which isn't calculated. Correlations that make electrons heavier are left out.", "These are the figures of the magnetic order that is given, and can change much with that order.", "The remaining notes are on the crystal's structure and ground state.", "r²SCAN puts the magnetic metals Cr, Fe and Co too low in energy beside many of their compounds, so one that has been made can seem unstable, most of all where that element is among its competing phases.", "r²SCAN can give a metal moments that are too large, or that the real one lacks, and can choose the wrong order."], "caution": "Some of these results are doubtful; see the notes after them.", "structure": {"cell": {"a": 2.977, "c": 12.961}, "sites": [["Ti", "2g", 0, 0, 0.1134], ["Ti", "2g", 0, 0, 0.3703], ["Fe", "1c", 0.5, 0.5, 0], ["Rh", "1d", 0.5, 0.5, 0.5], ["Rh", "2h", 0.5, 0.5, 0.2415]], "relaxed_in": "r²SCAN", "starting_structure": "a calculated one from the Alexandria database"}, "values": {"plasma_frequency_eV": 3.9, "rms_fermi_velocity_1e5_m_per_s": 3.35, "resistivity_times_mean_free_path_1e-16_ohm_m2": 11.9, "lowest_plasma_frequency_eV": 3.71, "highest_plasma_frequency_eV": 4.0, "resistivity_times_mean_free_path_along_best_axis_1e-16_ohm_m2": 11.1, "resistivity_times_mean_free_path_along_worst_axis_1e-16_ohm_m2": 13.8, "spin_polarisation_of_current_percent": 25}, "ground_state": {"method": "r²SCAN", "program": "dft", "energy_above_hull_meV_per_atom": 19, "magnetic_order": "ferrimagnetic"}, "notes_on_the_results": {"notes": ["The plasma frequency is 4.00 eV in the ab plane and 3.71 along c, with a root mean square of 3.90.", "The resistivity times λ is 11.1 × 10⁻¹⁶ Ω m² in the ab plane and 13.8 along c, with a harmonic mean of 11.9.", "The mean plasma frequency is 3.08 eV for the majority spin and 2.39 eV for the minority spin, which add in squares. In these sums the two spins have 0.41 and 0.33 states per eV and atom, with root-mean-square velocities of 3.57 and 3.07 × 10⁵ m/s. With one relaxation time, the current's spin polarisation is 25%, in favour of the majority spin.", "A check of the slopes at some points suggests that the interpolation makes the plasma frequency about 4% too low."]}, "run_times": {"this_property": ["r²SCAN single point with band energies, 14 runs (8 atoms, 784 k-points, spin-polarised): from 36 s (bands at 84 k-points) to 90 s (bands at 557 k-points) on 16 vCPUs, summing to 15 min.", "BoltzTraP2, band interpolation and Boltzmann transport, 5 runs (8 atoms): from 7 s (17 bands, 84 irreducible k-points) to 60 s (19 bands, 2,783 irreducible k-points) on 4 vCPUs (Intel Xeon), summing to 98 s.", "Together these used 4.2 vCPU-hours."]}}